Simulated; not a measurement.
{"title": "HF breaking its H–F bond, on bare Ir(111)", "sort": "an etchant's dissociation", "process": "chemical etching, by neutral molecules or atoms in a vacuum, with no ions, light or solvent", "equation": "the surface + HF(g) → F (on 1 Ir) + H (on 1 Ir)", "notation": "A star marks an atom that is bound to the rest of the solid, a dot a dangling bond, and (g) one molecule or atom in the gas.", "surface": "bare Ir(111).", "molecules": ["HF, hydrogen fluoride"], "series": [{"series": "A molecule breaks one of its bonds on a bare surface (the surface: bare Ir(111))", "what_changes": "the etchant", "here": "HF"}, {"series": "A molecule breaks one of its bonds on a bare surface (the etchant: HF)", "what_changes": "the surface and its site", "here": "bare Ir(111)"}], "method": {"slab": "The slab was cut from the bulk crystal, with 4 atomic layers. The lowest 2 are held at the bulk's places. For this record DFT relaxed all but the 32 held atoms of the slab's 64 (Ir₆₄), in a periodic cell of 10.84 by 10.84 Å at 120° (1.02 nm²) that is 22.5 Å high.", "dft": "Plane-wave PAW DFT, with a cutoff of 570 eV (around which the plane waves fade out), a 3×3 mesh of k-points shifted from Γ by 0.5 and 0.5 of a step, Gaussian smearing of 0.2 eV and a dipole correction. Each gas is one molecule in a box, at the same cutoff. Structures were converged on r²SCAN+rVV10's own forces, to 0.03 eV/Å unless a doubt says otherwise, by our optimiser, in which a learned potential only chooses the next point. Each energy is then a single point with a search for lower electronic states, magnetic ones included. The values in rev-vdW-DF2 and RPBE are such single points on r²SCAN+rVV10's structures, and not those methods' own minima or saddles. RPBE has no dispersion term, so can put a state that dispersion binds, as it does a large adsorbed molecule, far too high.", "search": "Paths were searched with the potential PET-MAD (PET-MAD-S 1.6, learned from r²SCAN without spin), with D3(BJ) added. From 1 choice of reacting atoms it relaxed 95 poses with the bonds half made, tried to climb from 1 of them to saddles, and drove the bonds from 10 other starts, and found 11 paths, repeats included. 2 of the lowest paths were then tried in DFT. The record gives one that runs downhill from the gas if there is one, and otherwise the lowest, preferring those without side reactions. Each saddle has a negative curvature in DFT, and was followed down on both sides. A lower path, or another reaction altogether, may exist. Any barrier between the gas and the path's start wasn't searched for in DFT. Beside those counts, a second search from 21 new starts, with another learned potential, offered DFT one further path. The path that is given came from it. The lowest product was sought from poses of the whole gas, and then by 428 relaxations in another learned potential, with the fragments set down at random sites or as in like cases' products. DFT relaxed 4 of the forms that those searches gave. The times that are listed leave out those searches' runs on the potentials.", "zero_point_terms": "They are harmonic, from the vibrations of 4 atoms at and around the reacting bonds, with all the others held.", "warnings": "The optimiser's points go through the program's interface for dynamics, which can warn of a trajectory's energy whenever the search jumps to an unrelated structure. A real change of electronic state at a given structure shows against its single point, and is then listed as a doubt."}, "known_errors": ["This sort of step hasn't been checked against measurements. Where 17 saddles from the same search were set against experiments, mostly for small molecules on silicon and metals, r²SCAN+rVV10's energy from the gas was off by 0.38 eV on average (70% of their mean size), and too low in 16. In a related check of 14 measured bonds of H, O, Cl and I atoms to metals, r²SCAN+rVV10 overbound by a mean 12% (28% in the four with a halogen), where RPBE erred by 5%.", "In a random 44 steps with a whole barrier, a harder search from another seed moved that by a mean 0.04 eV (3%), and lowered no highest saddle by over 0.05 eV, but in two it found only a barrier 0.3 or 0.5 eV (5 or 48%) higher. Of eight with a partial or stray path, it lowered one by 1.05 eV (75% of those barriers' mean). Of 11 with no barrier, it gave a saddle in one. ", "Energies are electronic ones, extrapolated to no smearing, with no zero-point, thermal or entropy terms and no spin–orbit coupling. They hold for this slab and coverage, and the slab's size wasn't varied for this case.", "In tests on other adsorbates, a slab of six planes bound them more strongly than this one, by a mean 0.11 eV in r²SCAN+rVV10 (5% for CO)."], "reacting_bonds": {"mechanism_searched": "One H–F bond parts. The halves were drawn towards open atoms of the surface, but are free to end anywhere, or to part further.", "site_and_mechanism": "with F drawn to Ir and H to Ir", "bonds_to_break": ["F65–H66"], "pairs_that_the_search_drew_together": ["Ir49–F65", "Ir50–H66"]}, "outcome": "One saddle was found on the path.", "values": [{"quantity": "barrier", "definition": "The energy of the saddle less that of the path's start.", "eV": {"rev-vdW-DF2": 0.54, "RPBE": 0.7}, "zero_point_term_to_add_eV": {"r²SCAN+rVV10": -0.13}}, {"quantity": "saddle's energy from the gas", "definition": "The energy of the saddle less that of the reactants apart. It's negative where the saddle lies below the gas's level.", "eV": {"r²SCAN+rVV10": 0.3, "rev-vdW-DF2": 0.41, "RPBE": 0.81}, "agreement": "The slab's 2 methods with dispersion agree on the sign, and span 0.11 eV, or 37% of r²SCAN+rVV10's value. RPBE, without dispersion, has the same sign as r²SCAN+rVV10.", "zero_point_term_to_add_eV": {"r²SCAN+rVV10": -0.1}}, {"quantity": "reverse barrier", "definition": "The energy of the saddle less that of the path's end.", "eV": {"r²SCAN+rVV10": 0.61, "RPBE": 0.54}, "zero_point_term_to_add_eV": {"r²SCAN+rVV10": -0.09}}, {"quantity": "largest rise", "definition": "Each method's own largest rise from one state to a later one, between the reactants and the products, among the states that it calculated. In r²SCAN+rVV10 it's from the path's start to the saddle.", "eV": {"rev-vdW-DF2": 0.54, "RPBE": 0.81}, "zero_point_term_to_add_eV": {"r²SCAN+rVV10": -0.13}}, {"quantity": "adsorption energy", "definition": "The energy of the path's start less that of the reactants apart. It's negative where the gas binds, before it reacts. Only places near the reacting sites were searched.", "eV": {"r²SCAN+rVV10": -0.23, "rev-vdW-DF2": -0.13, "RPBE": 0.11}, "agreement": "The slab's 2 methods with dispersion agree on the sign, and span 0.10 eV, or 43% of r²SCAN+rVV10's value. RPBE, without dispersion, has the opposite sign to r²SCAN+rVV10.", "zero_point_term_to_add_eV": {"r²SCAN+rVV10": 0.02}}, {"quantity": "reaction energy", "definition": "The energy of the path's end less that of the reactants apart. It's negative where the step releases energy. The product is the minimum in which this path ends, and may not be the lowest.", "eV": {"r²SCAN+rVV10": -0.31, "rev-vdW-DF2": -0.12, "RPBE": 0.27}, "agreement": "The slab's 2 methods with dispersion agree on the sign, and span 0.19 eV, or 61% of r²SCAN+rVV10's value. RPBE, without dispersion, has the opposite sign to r²SCAN+rVV10.", "zero_point_term_to_add_eV": {"r²SCAN+rVV10": -0.02}}], "rate_constants": {"about": "log₁₀ of rates in s⁻¹ over one saddle at one site, by harmonic transition-state theory. Each takes its method's energies, and r²SCAN+rVV10's quantum vibrations of the atoms that the zero-point terms cover, with those under 50 cm⁻¹ raised to that. The spread is that of the methods with dispersion. It isn't the whole error, since tunnelling, other paths, anharmonic motion and the other atoms' entropy are left out. None is given where a barrier is too low for the theory, or from a molecule that the method binds by under 3kT. They haven't been checked against measurements, and aren't rates of growth or etching.", "tables": [{"of": "From the gas over the saddle. It's for a free site and an ideal gas at 1 Torr, and holds while adsorbed molecules mostly desorb again. None is given where they would mostly fill the site.", "rates": [{"celsius": 25, "log10_per_second": {"r²SCAN+rVV10": -0.2, "rev-vdW-DF2": -2.1, "RPBE": -8.9}, "spread_in_decades": 1.9}, {"celsius": 250, "log10_per_second": {"r²SCAN+rVV10": 1.1, "rev-vdW-DF2": 0.1, "RPBE": -3.8}, "spread_in_decades": 1.0}, {"celsius": 600, "log10_per_second": {"r²SCAN+rVV10": 2.0, "rev-vdW-DF2": 1.4, "RPBE": -1.0}, "spread_in_decades": 0.6}]}, {"of": "From the path's start over the saddle. The molecule can desorb instead, so this doesn't rank gases by how readily they react.", "rates": [{"celsius": 25, "log10_per_second": {"r²SCAN+rVV10": 4.5, "rev-vdW-DF2": 4.4, "RPBE": null}, "spread_in_decades": 0.1}, {"celsius": 250, "log10_per_second": {"r²SCAN+rVV10": 7.2, "rev-vdW-DF2": null, "RPBE": null}}]}, {"of": "Backwards from the path's end over the saddle.", "rates": [{"celsius": 25, "log10_per_second": {"r²SCAN+rVV10": 3.7, "rev-vdW-DF2": 5.2, "RPBE": 4.9}, "spread_in_decades": 1.5}, {"celsius": 250, "log10_per_second": {"r²SCAN+rVV10": 7.6, "rev-vdW-DF2": 8.4, "RPBE": 8.3}, "spread_in_decades": 0.8}, {"celsius": 600, "log10_per_second": {"r²SCAN+rVV10": 9.8, "rev-vdW-DF2": 10.2, "RPBE": 10.2}, "spread_in_decades": 0.4}]}]}, "notes": ["A separate search over sites and conformers found no product of this equation alone that lies more than 0.05 eV below this path's."], "states": {"about": "All of these are r²SCAN+rVV10's, unless a key names another method. An atom's number is its place in the cell, and a bonded neighbour is any atom within about 1.3 times the sum of the covalent radii, which at a saddle can be a mere contact. Energies count from the surface before the step, with any arriving gas far away. An imaginary wavenumber is from DFT's curvature along a direction that the optimiser's model gave, so its size is a lower limit. Stiff vibrations are the harmonic ones above 1300 cm⁻¹, of the atoms around the reacting bonds alone. Where a molecule has no bound empty level, its LUMO is a state of its box. A d band's centre is taken from 10 eV below the Fermi level to 5 eV above. The dipole is the whole cell's, and is positive where its positive end is on top.", "in_order": [{"state": "the surface before the step", "is": "a minimum", "bonded_neighbours_Å": {"Ir49": "9 Ir at 2.68 to 2.71", "Ir50": "9 Ir at 2.68 to 2.71"}, "bader_charges_e": {"Ir49": -0.07, "Ir50": -0.07}, "work_function_eV": 5.63, "d_band_centres_from_the_fermi_level_eV": {"Ir49": -2.39, "Ir50": -2.39}, "dipole_e_Å": 0.01}, {"state": "the arriving gas", "is": "a molecule of HF", "lengths_Å": {"F65–H66": 0.92}, "stiff_vibrations_per_cm": [4095], "bonded_neighbours_Å": {"F65": "H66 0.92", "H66": "F65 0.92"}, "bader_charges_e": {"F65": -0.72, "H66": 0.72}, "homo_lumo_gap_eV": {"r²SCAN+rVV10": 9.73}}, {"state": "the path's start", "is": "a minimum", "energy_eV": -0.23, "lengths_Å": {"F65–H66": 0.93, "Ir49–F65": 2.69, "Ir50–H66": 2.87}, "stiff_vibrations_per_cm": [3834], "bonded_neighbours_Å": {"Ir49": "9 Ir at 2.68 to 2.72", "Ir50": "9 Ir at 2.68 to 2.72", "F65": "H66 0.93", "H66": "F65 0.93"}, "bader_charges_e": {"Ir49": 0.01, "Ir50": -0.14, "F65": -0.74, "H66": 0.71, "sum over the atoms from the gas": -0.03}, "work_function_eV": 5.65, "dipole_e_Å": 0.0}, {"state": "the saddle", "is": "a saddle", "energy_eV": 0.3, "lengths_Å": {"F65–H66": 1.31, "Ir49–F65": 2.12, "Ir50–H66": 1.78}, "imaginary_wavenumber_per_cm": 1038, "bonded_neighbours_Å": {"Ir49": "F65 2.12, 9 Ir at 2.66 to 2.76", "Ir50": "H66 1.78, 9 Ir at 2.69 to 2.76", "F65": "Ir49 2.12", "H66": "Ir50 1.78"}, "bader_charges_e": {"Ir49": 0.22, "Ir50": -0.17, "F65": -0.62, "H66": 0.32, "sum over the atoms from the gas": -0.3}, "work_function_eV": 5.88, "dipole_e_Å": -0.13}, {"state": "the path's end", "is": "a minimum", "energy_eV": -0.31, "lengths_Å": {"F65–H66": 2.78, "Ir49–F65": 1.94, "Ir50–H66": 1.59}, "stiff_vibrations_per_cm": [2207], "bonded_neighbours_Å": {"Ir49": "F65 1.94, 9 Ir at 2.69 to 2.75", "Ir50": "H66 1.59, 9 Ir at 2.70 to 2.75", "F65": "Ir49 1.94", "H66": "Ir50 1.59"}, "bader_charges_e": {"Ir49": 0.35, "Ir50": -0.01, "F65": -0.59, "H66": -0.04, "sum over the atoms from the gas": -0.63}, "work_function_eV": 5.96, "dipole_e_Å": -0.17}]}, "structures": {"about": "Positions in Å of the reacting groups and the atoms that hold them, with the vacuum along +z. The minima and saddles are r²SCAN+rVV10's. The slab is periodic in its plane, so two bonded atoms may be printed a cell apart.", "the path's start": "Ir49 0.00 6.25 12.58; Ir50 -1.36 8.61 12.57; F65 -0.15 6.53 15.25; H66 -0.59 7.33 15.02", "the saddle": "Ir49 0.01 6.24 12.61; Ir50 -1.34 8.62 12.63; F65 -0.24 6.70 14.66; H66 -0.83 7.72 14.08", "the path's end": "Ir49 0.01 6.25 12.63; Ir50 -1.36 8.63 12.64; F65 0.04 6.18 14.57; H66 -1.35 8.56 14.22"}, "run_times": ["search for the step's paths with the learned potential PET-MAD and D3(BJ) (66 atoms): 245 s on 16 vCPUs (Intel Xeon).", "starts for a second search with the learned potential PET-MAD and D3(BJ) (66 atoms): 186 s on 8 vCPUs (AMD EPYC).", "searches for saddles and their ends with a learned potential, and not DFT (66 atoms): 20 s on one shared H100.", "single points on a second search's paths with the learned potential PET-MAD and D3(BJ) (66 atoms): 36 s on 4 vCPUs (AMD EPYC).", "r²SCAN+rVV10 relaxation, with the learned potential PET-MAD choosing the steps, 6 runs (64 to 66 atoms): 159 to 260 s each on 16 vCPUs (AMD EPYC, AMD EPYC 9755, Intel Xeon 6975P-C).", "r²SCAN+rVV10 single point, with a search for lower electronic states, 9 runs (64 to 66 atoms): 732 to 1,296 s each on 16 vCPUs (AMD EPYC, AMD EPYC 9755, Intel Xeon, Intel Xeon 6975P-C).", "r²SCAN+rVV10 relaxation of a molecule in the DFT code, with the learned potential PET-MAD choosing the steps (2 atoms): 11 s on 8 vCPUs (AMD EPYC).", "r²SCAN+rVV10 single point of a molecule in the DFT code, with a search for lower electronic states (2 atoms): 17 s on 8 vCPUs (AMD EPYC).", "r²SCAN+rVV10 search for saddles and their ends in the DFT code, with the learned potential PET-MAD choosing the steps (66 atoms): 1,991 s on 16 vCPUs (AMD EPYC).", "rev-vdW-DF2 single point of a molecule in the DFT code, with a search for lower electronic states (2 atoms): 9 s on 8 vCPUs (AMD EPYC).", "RPBE single point of a molecule in the DFT code, with a search for lower electronic states (2 atoms): 6 s on 8 vCPUs (AMD EPYC).", "rev-vdW-DF2 single point, with a search for lower electronic states (64 atoms): 379 s on 16 vCPUs (Intel Xeon).", "RPBE single point, with a search for lower electronic states (64 atoms): 352 s on 16 vCPUs (AMD EPYC).", "rev-vdW-DF2 single points on 3 structures in the DFT code, with a search for lower electronic states (66 atoms): 1,160 s on 16 vCPUs (AMD EPYC).", "RPBE single points on 3 structures in the DFT code, with a search for lower electronic states (66 atoms): 1,664 s on 16 vCPUs (AMD EPYC).", "r²SCAN+rVV10 force constants by finite differences in the DFT code, 4 runs (64 to 66 atoms): 587 to 1,337 s each on 16 vCPUs (AMD EPYC, Intel Xeon).", "r²SCAN+rVV10 force constants by finite differences in the DFT code (2 atoms): 25 s on 8 vCPUs (AMD EPYC)."]}